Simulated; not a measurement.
{"formula": "V4Co2Ir3", "space_group": "C2/m", "property": "Mössbauer parameters", "of": {"nucleus": "193Ir"}, "method": {"name": "r²SCAN", "program": "dft", "known_error": "These runs use the DFT code's usual PAW data, as the ground state did."}, "notes": ["The hyperfine field rests on the calculated magnetic order, leaves out its orbital and dipolar parts, which can be as large, and isn't given as a value. It has hardly been tested at this nucleus, and may be several times off.", "Spin–orbit coupling is left out, which can move the gradients at and beside Ir. In our tests it moved some heavy elements' by next to nothing, and Bi's in Bi₂Se₃ by over half.", "The gradients are those of the magnetic state, whose order, uneven filling of the orbitals or slight distortion can give a site a gradient or an asymmetry that the structure's symmetry forbids.", "Where the asymmetry is near 1, the signs and Vzz's axis say little.", "The remaining notes are on the crystal's structure and ground state.", "r²SCAN puts the magnetic metals Cr, Fe and Co too low in energy beside many of their compounds, so one that has been made can seem unstable, most of all where that element is among its competing phases.", "r²SCAN can give a metal moments that are too large, or that the real one lacks, and can choose the wrong order."], "values": {"sites": {"Ir1": {"isomer_shift_mm_per_s": 1.92, "quadrupole_splitting_mm_per_s": -0.68, "Vzz_1e21_V_per_m2": -4.39, "asymmetry": 0.2, "Vzz_axis": "at 46° to its shortest bond (to V)", "contact_hyperfine_field_T": null}, "Ir2": {"isomer_shift_mm_per_s": 1.51, "quadrupole_splitting_mm_per_s": 1.26, "Vzz_1e21_V_per_m2": 7.11, "asymmetry": 0.99, "contact_hyperfine_field_T": null}}, "mean_isomer_shift_mm_per_s": 1.64}, "structure": {"cell": {"a": 8.303, "b": 3.75, "c": 7.812, "beta": 106.14}, "sites": [["V", "4i", 0.0133, 0, 0.3347], ["V", "4i", 0.3331, 0, 0.1101], ["Co", "4i", 0.3357, 0, 0.7763], ["Ir", "2a", 0, 0, 0], ["Ir", "4i", 0.3329, 0, 0.4364]], "relaxed_in": "r²SCAN", "starting_structure": "a calculated one from the Alexandria database"}, "ground_state": {"method": "r²SCAN", "program": "dft", "energy_above_hull_meV_per_atom": 140, "magnetic_order": "antiferromagnetic"}, "notes_on_the_results": {"notes": ["The parameters are for atoms at rest. Velocities are for the γ ray of 73 keV. The splitting has the sign of eQVzz, for the ground level's tabulated quadrupole moment Q of +751 mb (Stone, IAEA, INDC(NDS)-0833, 2021). A site's number counts its element's sites in the structure's order.", "At Ir1 the calculation gives a contact hyperfine field of zero.", "At Ir2 the asymmetry is so near 1 that the quadrupole splitting and Vzz have no sign.", "At Ir2 the calculation gives a contact hyperfine field of size 23.0 T.", "By Löwdin's projections in the DFT code, Ir1's d orbitals hold 7.95 electrons, and dxy + dx²−y² − (dxz + dyz)/2 − dz² is −0.03, with z along the axis of Vzz; Ir2's d orbitals hold 7.94 electrons, and dxy + dx²−y² − (dxz + dyz)/2 − dz² is +0.04, with z along the axis of Vzz. These counts move charge from anions to cations, so they compare only between sites with like neighbours, and to about 0.03 electron. A positive imbalance makes Vzz more positive, but uneven p orbitals, which aren't counted, often outweigh it.", "The isomer shift is against Ir metal, from the density at the nucleus by a straight line that is fitted to the measured shifts of 7 sites. So few sites make the known error itself unsure, and five of them are complex ions, which we calculated in salts of our own choice."]}, "run_times": {"this_property": ["r²SCAN single point with electric field gradients (18 atoms, 972 k-points, spin-polarised): 4.3 min on 16 vCPUs (Intel Xeon).", "r²SCAN single point with electric field gradients on a coarser k-mesh as a check (18 atoms, 441 k-points, spin-polarised): 2.1 min on 16 vCPUs (Intel Xeon).", "r²SCAN single point (18 atoms, 480 k-points, spin-polarised): 2.0 min on 16 vCPUs (AMD EPYC).", "Together these used 2.2 vCPU-hours."]}}